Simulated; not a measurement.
{"formula": "YRh2Zn4", "space_group": "P4_2/mnm", "property": "relaxed structure and formation energy", "method": {"name": "r²SCAN", "program": "dft", "known_error": "On alloys and other crystals with few anions or none in our tests, it missed measured formation enthalpies by 0.05 eV per atom and volumes by 1.5% on average. Its competing phases and elements may have used any of our builds. Put on one zero, their energies agreed within 0.13 meV per atom in nine of ten, but about one magnetic run in fifty ended in another state."}, "notes": ["A learned potential took the relaxation's first steps, and DFT finished it. No distortion of lower symmetry was looked for, except any that an order of spins or orbitals brings, so the crystal may be unstable against one.", "The hull is built from a list of measured and predicted phases of these elements, in the same method. Most of those were relaxed by a learned potential and then loosely by DFT, which in a few left the potential's cell as it was.", "In our tests the cohesive energies of 22 transition metals missed by 0.4 eV per atom on average, and a compound carries its elements' errors in proportion.", "The states at the Fermi level are averaged over about 0.1 eV.", "The formation energy is relative to hcp Y (ferromagnetic in r²SCAN, unlike the real metal; the moments lower that metal by about 40 meV per Y atom), fcc Rh and hcp Zn.", "Our list of phases has no other structure of this formula, so none was compared."], "values": {"formation_energy_eV_per_atom": -0.511, "energy_above_hull_meV_per_atom": 38, "cohesive_energy_eV_per_atom": 3.49, "band_gap_eV": 0.0, "states_at_fermi_level_per_eV_per_atom": 0.43, "unenhanced_sommerfeld_coefficient_mJ_per_K2_per_mol_of_atoms": 1.01, "density_g_per_cm3": 8.14, "volume_Å3_per_atom": 16.2, "magnetic_order": "none", "dimensions_of_bonding": 3, "is_polar": false, "nearest_neighbours_Å": {"Rh–Zn": 2.53, "Y–Rh": 3.0}, "neighbours": {"Y": "6 Rh (2 at 3.00 and 4 at 3.05 Å) and 12 Zn (4 at 3.18 and 8 at 3.42 Å)", "Rh": "6 Zn (4 at 2.53 and 2 at 2.55 Å) and 3 Y (1 at 3.00 and 2 at 3.05 Å)", "Zn": "3 Rh (2 at 2.53 and 1 at 2.55 Å), 6 Zn (1 at 2.60, 1 at 2.70 and 4 at 2.75 Å) and 3 Y (1 at 3.18 and 2 at 3.42 Å) [1 more Rh at 3.31 Å]"}, "lowest_mixture_of_other_formulas": [{"formula": "Rh2Zn5", "space_group": "Pbam", "share_of_atoms": 0.5, "formation_energy_eV_per_atom": -0.411, "structure_is_by_analogy": true}, {"formula": "YRhZn", "space_group": "Pnma", "share_of_atoms": 0.357, "formation_energy_eV_per_atom": -0.753, "structure_is_from": "the Materials Project"}, {"formula": "YRhZn4", "space_group": "F-43m", "share_of_atoms": 0.143, "formation_energy_eV_per_atom": -0.519, "structure_is_from": "Alexandria"}], "energy_above_that_mixture_meV_per_atom": 38}, "structure": {"cell": {"a": 7.435, "c": 4.103}, "sites": [["Y", "2a", 0, 0, 0], ["Rh", "4f", 0.2852, 0.2852, 0], ["Zn", "8i", 0.145, 0.5978, 0]], "relaxed_in": "r²SCAN", "before_relaxation": {"source": "a calculated one from the Alexandria database", "space_group": "P4_2/mnm", "cell": {"a": 7.561, "c": 4.117}, "sites": [["Y", "2a", 0, 0, 0], ["Rh", "4f", 0.2851, 0.2851, 0], ["Zn", "8i", 0.1485, 0.5954, 0]]}}, "notes_on_the_results": {"notes": ["No lower state came from starting with parallel spins."]}, "run_times": {"relaxation_and_ground_state": ["The learned potential PET-MAD, first guess at the structure, which DFT may not use (14 atoms): 11 s on 4 vCPUs (Intel Xeon).", "r²SCAN single point, 5 runs (14 atoms): from 10 s (160 k-points, light settings) to 27 s (384 k-points) on 4 vCPUs (Intel Xeon), summing to 1.7 min.", "r²SCAN relaxation (14 atoms, 160 k-points, 6 steps): 10 s on 16 vCPUs (AMD EPYC).", "r²SCAN single point with band energies (14 atoms, 192 k-points, bands at 119 k-points): 11 s on 16 vCPUs (AMD EPYC).", "Together these used 13 vCPU-minutes."]}}